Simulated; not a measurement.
{"formula": "FeIn3", "space_group": "P4_2/mnm", "property": "magnetic ground state among collinear orders", "method": {"name": "r²SCAN", "program": "dft", "known_error": "On metals of V to Ni other than oxides and halides in our tests, it told rightly whether a magnet has a net moment or is an antiferromagnet in 82 of 96, made strong magnets' net moments 14% too large on average, and gave moments to 13 of 22 that have no magnetic order. Its competing phases and elements may have used any of our builds. Put on one zero, their energies agreed within 0.13 meV per atom in nine of ten, but about one magnetic run in fifty ended in another state."}, "notes": ["The moments are spins alone, and a site's is that within a sphere whose radius is about 0.4 of its atom's shortest bond.", "A label such as In1 counts that element's sites, in the structure's order.", "The polarisation is averaged over about 0.1 eV.", "Moments that are too large can reverse the polarisation's sign, as they do in iron.", "r²SCAN puts the magnetic metals Cr, Fe and Co too low in energy beside many of their compounds, so one that has been made can seem unstable, most of all where that element is among its competing phases.", "In our tests r²SCAN made most magnetic metals' net moments too large, a few by over half. A weak moment can be several times too large, and even a large one may not be real."], "caution": "Some of these results are doubtful; see the notes after them.", "structure": {"cell": {"a": 6.753, "c": 7.652}, "sites": [["Fe", "4f", 0.1298, 0.1298, 0], ["In", "4c", 0, 0.5, 0], ["In", "8j", 0.3339, 0.3339, 0.2529]], "relaxed_in": "r²SCAN", "starting_structure": "a calculated one from the Open Quantum Materials Database"}, "values": {"magnetic_order": "ferromagnetic", "kind_of_order_is_decided_in_this_method": true, "net_moment_μB_per_formula_unit": 2.0, "magnetisation_T": 0.27, "site_moments_μB": {"Fe": 2.36, "In1": -0.04, "In2": -0.05}, "spin_polarisation_at_fermi_level_percent": 84, "list_of_orders": [{"order": "parallel spins", "energy_meV_per_magnetic_atom": 0}, {"order": "spins opposed in none of the Fe–Fe pairs at 2.48 Å, none at 5.30 Å and half at 5.35 Å", "energy_meV_per_magnetic_atom": 35}, {"order": "spins opposed in none of the Fe–Fe pairs at 2.48 Å, half at 5.30 Å and half at 5.35 Å", "energy_meV_per_magnetic_atom": 39}, {"order": "spins opposed in none of the Fe–Fe pairs at 2.48 Å, all at 5.30 Å and half at 5.35 Å", "energy_meV_per_magnetic_atom": 54}, {"order": "spins opposed in all of the Fe–Fe pairs at 2.48 Å, half at 5.30 Å and half at 5.35 Å", "energy_meV_per_magnetic_atom": 253}]}, "ground_state": {"method": "r²SCAN", "program": "dft", "energy_above_hull_meV_per_atom": 69}, "notes_on_the_results": {"notes": ["By their coarse meshes of k-points, the list's energies can be several meV off.", "This is the lowest state found from 15 collinear starts. The list's distances and energies, per Fe, are from rougher runs with fewer k-points, on the structure relaxed from parallel spins. With the two compared states relaxed and with the full k-points, the best other state lies 26 meV per Fe higher. The list leaves out further states, from +78 up.", "The minority spin has a gap of 0.18 eV, with the Fermi level within 0.05 eV of its lower edge."]}}